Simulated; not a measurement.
{"step": "chd* → cyclo[CH2CHCHCHCHCH]* + H*", "covered_by": "C2H5*, 5 in the cell, or 4.9 a nm²", "abbreviations": {"chd": "1,3-cyclohexadiene, C6H8"}, "face": "Ru(0001)", "about": "Part of a network of reactions for the thermal atomic layer deposition of Ru on itself. The slab was cut from the crystal at rev-vdW-DF2's lattice (a = 2.711, c = 4.276 Å), and is 6.4 Å thick, with its lowest 50% of atoms held. In rev-vdW-DF2's tests of this slab with Cl, CO and an adatom, a finer k-mesh than the energies' moved an energy of adsorption by up to 0.01 eV (0.5%), a wider cell (where the site was the same) by 0.01 eV (0.6%), and more held layers by 0.07 eV (3.3%), where the percentages are of those energies' mean size.", "method": "Plane-wave PAW DFT in our DFT code. rev-vdW-DF2 made the structures and vibrations, from starts that learned potentials proposed, and r²SCAN+rVV10, optB88-vdW and RPBE are single points on those structures. optB88-vdW is close kin to rev-vdW-DF2, so their agreement shows little. RPBE has no dispersion, so it binds large fragments too weakly, to the slab and to each other. A star marks what is adsorbed. Energies are electronic, with no zero-point energy unless they say so. PET-MAD ran with D3 dispersion. The slab is Ru64, with its lowest 32 atoms held, in a cell of 1.02 nm² by 25 Å, with a dipole correction. Its k-mesh is 2×2 shifted for structures and 3×3 shifted for energies, which are extrapolated from a Gaussian smearing of 0.2 eV. Each energy had a search for lower electronic states. rev-vdW-DF2's also tested for a magnet, and the other methods have spin only where it found one. In a bond or a structure the slab's atoms are marked (s) and the layer's (l), and z is from the slab's highest atom under the layer alone. Atoms count as bonded within 1.22 times the sum of their covalent radii plus 0.1 Å, and hollows of different stacking aren't told apart. Wavenumbers are with the slab held still, so by the reduced mass the stretch of a bond to one of its atoms is too low, by up to about half where that atom is much the lighter. The layer is held still too, so the stretch of a heavy atom's bond to one of its light atoms can be several times too low. The layer's copies are spectators, and whatever the equation names is added to them. Every structure has that same count, which stay whole on the slab but are arranged anew, and its energy is taken against the layer alone, as its own search arranged it, which needn't be the lowest way. What is added can squeeze the spectators into the rest of a small cell, which can cost more than on a wide face at this coverage. Only a metal atom that is added, bare or in a complex, may bond to spectators, and not if one of its ligands is their like. Any other bond to one counts as another species, and so as another step. Whether such a layer would form, or last at a process's temperature, isn't tested here. Each reactant and product is at its lowest found, in a cell of its own with the whole layer.", "the_layer_alone_in_rev-vdW-DF2": {"copies_by_their_bonds": {"C to 3 Ru; H to 1 Ru": 2, "C to 2 Ru": 1, "C to 3 Ru; H to 1 Ru (×2)": 1, "C to 1 Ru": 1}}, "search": "The learned potential PET-MAD began 18 scans and 40 guesses with the bonds half made, tried tops in 64 further arrangements of the spectators, and refined the lowest. DFT tried 3 of its lowest paths, and a lower one may exist. Moves between sites, of the spectators too, are taken to be faster than the step.", "known_errors": ["Against 15 barriers of small molecules on Ru, Rh, Ir and NiAl, derived from measurements (three are those of functionals that match molecular beams, one of them RPBE), the mean absolute error was 0.41 eV (46% of the mean size) in rev-vdW-DF2, 0.50 (55%) in r²SCAN+rVV10, 0.35 (39%) in optB88-vdW and 0.16 (18%) in RPBE. On average rev-vdW-DF2 put the 7 from the gas 0.56 eV (77%) too low, the 5 splittings on the surface 0.29 eV (31%) too low and the 3 recombinations 0.28 eV (22%) too high. In rev-vdW-DF2, 29 differences between them of over 0.2 eV (0.87 on average) were 58% off, and 86% had the right sign. So rev-vdW-DF2 missed our pass mark (0.2 eV and 25%, with differences under 50% off and 85% right in sign). RPBE met it. Trends between faces are barely tested. No measured case had a halogen, a precursor or a large ligand, or was on Mo or a silicide.", "That check is of clean faces. Among spectators only two values were checked, water's binding among O on Ru and CO's barrier to burning among O on Rh (with 0.44 of a layer, against the measured 0.5), and the mean absolute error was 0.18 eV (20% of the mean size) in rev-vdW-DF2, 0.33 (37%) in r²SCAN+rVV10, 0.18 (21%) in optB88-vdW and 0.27 (30%) in RPBE. These are too few for a pass.", "A lower arrangement may exist. A fragment that is no step's reactant has seldom had such a start.", "Of 161 random states and tops on covered faces, a search twice as long from another seed found one lower by over 0.1 eV for 29 (18%), by 1.12 eV at most, and only a higher one for 25. It found one for 1 of the 2 that had none.", "In 14 random cases with no spin in the narrower cells, VASP's r²SCAN+rVV10 gave the saddles' heights over their two ends within 0.008 eV of this program's on average (1.0% of their mean size), and 0.04 eV at worst."], "outcome": "The top is a saddle that was converged on DFT's forces, with a negative curvature along its mode. DFT relaxations from its two sides gave the structures before and after it. Those could stop at 0.05 eV/Å, so either may be a shelf and no true minimum.", "top_above_the_reactants_eV": {"covered": {"rev-vdW-DF2": 0.26, "r²SCAN+rVV10": 0.2, "optB88-vdW": 0.43, "RPBE": 0.35, "range": "0.23 eV, 74% of their mean size (0.23 eV without RPBE)"}, "clean": {"rev-vdW-DF2": 0.02, "r²SCAN+rVV10": 0.02, "optB88-vdW": 0.09, "RPBE": 0.1}}, "top_above_the_free_molecule_eV": {"covered": {"rev-vdW-DF2": -0.54, "r²SCAN+rVV10": -0.87, "optB88-vdW": -0.4, "RPBE": 2.02, "range": "2.89 eV, 302% of their mean size (0.47 eV without RPBE)", "signs": "differ, but only by RPBE's"}, "clean": {"rev-vdW-DF2": -2.46, "r²SCAN+rVV10": -2.87, "optB88-vdW": -2.2, "RPBE": -0.62}}, "rise_of_the_top_from_the_clean_face_eV": {"rev-vdW-DF2": 1.92, "r²SCAN+rVV10": 2.0, "optB88-vdW": 1.8, "RPBE": 2.64, "range": "0.84 eV, 40% of their mean size (0.20 eV without RPBE)", "signs": "agree"}, "rates": {"about": "By transition-state theory, at kT/h over the highest in free energy of the top and the two sides, with no tunnelling, diffusion or count of equivalent paths. Where two fragments meet, a constant is per site, and is to be multiplied by both coverages. The adsorbate's atoms vibrate harmonically on a rigid slab, with imaginary modes and those under 50 cm⁻¹ raised to that, which understates the entropy of what is loosely bound. They leave out the layer's own vibrations and the entropy of its arrangements. The products apart have no energy here, so no rise to them is counted.", "°C": [200, 300, 400], "forward": {"rev-vdW-DF2_zero_point_change_to_the_top_eV": -0.11, "rev-vdW-DF2_prefactor_over_the_top_at_300_°C_per_s": "1.1e+13", "log10_rate_constant_per_s": {"rev-vdW-DF2": [11.4, 11.7, 12.0], "r²SCAN+rVV10": [12.0, 12.3, 12.4], "optB88-vdW": [9.6, 10.3, 10.7], "RPBE": [10.5, 11.0, 11.3], "range": [2.4, 2.0, 1.7], "range_without_RPBE": [2.4, 2.0, 1.7]}}, "from_the_gas": {"about": "Of an ideal gas that is trapped at every collision, and then either leaves or takes this step, on 15 sites a nm². It assumes a free way to where the path begins, which may be a ready hole in the layer, so the real chance may be orders of magnitude lower.", "collisions_per_site_and_s_at_10_Pa": [9000.0, 8200.0, 7600.0], "log10_chance_per_collision_if_the_way_in_is_free": {"rev-vdW-DF2": [0.0, -0.4, -0.9], "r²SCAN+rVV10": [0.0, 0.0, 0.0], "optB88-vdW": [-0.6, -1.4, -1.9], "RPBE": [-26.3, -22.6, -20.0], "range": [26.3, 22.6, 20.0], "range_without_RPBE": [0.6, 1.4, 1.9]}}}, "in_rev-vdW-DF2": {"apart": {"chd*": "C to 1 Ru (×4)", "H*": "H to 3 Ru"}, "along_the_path": {"before": {"eV_against_the_top_on_the_structures_mesh": -0.1, "parting_C10–H12_Å": 1.15, "bonded": "C to 1 Ru (×3); C to 2 Ru; H to 1 Ru"}, "top": {"eV_against_the_top_on_the_structures_mesh": 0.0, "parting_C10–H12_Å": 1.37, "bonded": "C to 1 Ru (×4); H to 1 Ru; C to 2 Ru"}, "after": {"eV_against_the_top_on_the_structures_mesh": -0.6, "parting_C10–H12_Å": 2.34, "bonded": "C to 1 Ru (×4); C to 2 Ru; H to 3 Ru"}}, "at_the_top": {"bonds_to_the_slab_Å": {"C1–Ru(s)": [2.13], "C3–Ru(s)": [2.29], "C5–Ru(s)": [2.16], "C10–Ru(s)": [2.29], "H12–Ru(s)": [1.74], "C13–Ru(s)": [2.39, 2.5]}, "own_bonds_Å": {"C1–C3": 1.46, "C3–C5": 1.44, "C5–C7": 1.51, "C7–C10": 1.52, "C10–H12": 1.37, "C1–C13": 1.44, "C10–C13": 1.47}, "bader_charge_e": -0.42, "bader_charges_e": {"C1": -0.12, "C3": -0.15, "C5": -0.11, "C7": 0.06, "C10": -0.09, "C13": -0.14}, "work_function_eV": {"the_layer_alone": 3.69, "with_it": 3.54}, "wavenumbers_cm-1": "607i 114 139 151 208 293 332 427 513 527 531 599 630 736 768 815 835 864 912 923 939 982 1051 1099 1124 1126 1178 1249 1275 1321 1350 1369 1376 1415 1715 2836 2896 2941 2984 3039 3085 3230", "to_the_nearest_spectators_Å": ["H6–H(l) 1.97", "H4–H(l) 1.98", "H6–H(l) 2.03"], "structure_Å": "C1 0.00 0.00 2.03; H2 -0.86 0.44 2.54; C3 0.11 -1.45 1.94; H4 -0.82 -2.03 2.12; C5 1.37 -2.09 2.18; H6 1.33 -3.14 2.49; C7 2.45 -1.28 2.85; H8 3.43 -1.78 2.75; H9 2.25 -1.22 3.94; C10 2.53 0.14 2.30; H11 3.13 0.81 2.94; H12 3.56 0.04 1.41; C13 1.24 0.75 1.98; H14 1.14 1.79 2.24; Ru(s) -0.16 0.40 -0.07; Ru(s) 1.22 -2.01 0.02; Ru(s) 2.57 0.40 0.03; H(l) 2.79 -3.87 3.58; H(l) -2.43 -2.22 3.25; H(l) -0.39 -3.69 3.44"}}, "notes": ["In RPBE the reactant lies above the free molecule at this structure, so barriers and rates from that state mean little there."], "doubts": ["The barrier to getting through the layer from the gas has no estimate here, and may be what limits this step."], "run_times": ["a search for a fragment's layers with the learned potential PET-MAD (141 atoms): 2,943 s on 16 vCPUs (AMD EPYC).", "anneals by molecular dynamics, and relaxations with a learned potential, and not DFT (99 atoms): 108 s on one shared H100.", "relaxations with a learned potential, and not DFT (99 atoms): 2 s on one shared H100.", "rev-vdW-DF2 relaxation of a slab in our DFT code, 5 runs (99 atoms): 84 to 212 s each on 16 vCPUs (AMD EPYC).", "rev-vdW-DF2 single point on a slab in our DFT code, with a search for lower electronic states, 3 runs (99 to 113 atoms): 53 to 573 s each on 16 vCPUs (AMD EPYC, Intel Xeon).", "a search for a fragment's poses with the learned potential PET-MAD (78 atoms): 195 s on 16 vCPUs (AMD EPYC).", "a search for a step's saddles with the learned potential PET-MAD, 2 runs (78 to 113 atoms): 578 to 815 s each on 16 vCPUs (AMD EPYC, Intel Xeon).", "a search for a fragment's poses among spectators with the learned potential PET-MAD (113 atoms): 537 s on 16 vCPUs (AMD EPYC).", "rev-vdW-DF2 search for a saddle and its ends in our DFT code, with the learned potential PET-MAD choosing the steps (113 atoms): 3,245 s on 16 vCPUs (Intel Xeon).", "r²SCAN+rVV10 single point on a slab in our DFT code, with a search for lower electronic states, 2 runs (99 to 113 atoms): 129 to 242 s each on 16 vCPUs (AMD EPYC, Intel Xeon).", "optB88-vdW single point on a slab in our DFT code, with a search for lower electronic states, 2 runs (99 to 113 atoms): 46 to 70 s each on 16 vCPUs (AMD EPYC).", "RPBE single point on a slab in our DFT code, with a search for lower electronic states, 2 runs (99 to 113 atoms): 39 to 59 s each on 16 vCPUs (AMD EPYC).", "rev-vdW-DF2 force constants of an adsorbate by finite differences in our DFT code, 3 runs (113 atoms): 427 to 1,461 s each on 16 vCPUs (AMD EPYC, Intel Xeon)."]}